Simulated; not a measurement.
{"formula": "Mg4MoRh5", "space_group": "P4/mmm", "property": "electric field gradients and quadrupole couplings", "method": {"name": "r²SCAN", "program": "dft", "known_error": "In our tests on 74 crystals, 83 quadrupole couplings of various elements lay typically 10% from the measured ones, and within 25% four times in five, though small ones can be far off."}, "notes": ["The gradients are for atoms at rest. Vzz is the tensor's principal value of largest size. A coupling is the size of eQVzz/h, for the isotope's tabulated quadrupole moment Q (Stone, IAEA, INDC(NDS)-0833, 2021). A site's number counts its element's sites in the structure's order."], "caution": "Some of these results are doubtful; see the notes after them.", "values": {"sites": {"Mg1": {"Vzz_1e21_V_per_m2": 0.02}, "Mg2": {"Vzz_1e21_V_per_m2": -0.05, "asymmetry": 0.0, "Vzz_axis": "along c", "isotope": "25Mg", "quadrupole_coupling_size_MHz": 0.221, "highest_NQR_line_MHz": 0.066}, "Mo": {"Vzz_1e21_V_per_m2": 3.88, "asymmetry": 0.0, "isotope": "95Mo", "quadrupole_coupling_size_MHz": 2.07, "highest_NQR_line_MHz": 0.62}, "Rh1": {"Vzz_1e21_V_per_m2": 2.31, "asymmetry": 0.0}, "Rh2": {"Vzz_1e21_V_per_m2": -0.73, "asymmetry": 0.0}, "Rh3": {"Vzz_1e21_V_per_m2": 3.21, "asymmetry": 0.0}}}, "structure": {"cell": {"a": 3.021, "c": 16.039}, "sites": [["Mg", "2g", 0, 0, 0.2069], ["Mg", "2g", 0, 0, 0.4019], ["Mo", "1a", 0, 0, 0], ["Rh", "1d", 0.5, 0.5, 0.5], ["Rh", "2h", 0.5, 0.5, 0.1017], ["Rh", "2h", 0.5, 0.5, 0.3031]], "relaxed_in": "r²SCAN", "starting_structure": "a calculated one from the Alexandria database"}, "ground_state": {"method": "r²SCAN", "program": "dft", "energy_above_hull_meV_per_atom": 74, "magnetic_order": "none"}, "notes_on_the_results": {"notes": ["At Mo, Rh1, Rh2 and Rh3, a coarser mesh of k-points may change the gradient by up to a quarter, or by 0.04 × 10²¹ V/m² where it is small.", "At Mg1 the asymmetry comes out as 0.00, with Vzz along c, and 25Mg's coupling and highest NQR line as 0.114 and 0.034 MHz. Only Vzz is given as a value, and it shows only that the gradient is near zero, since in a metal so small a one may be mostly the k-mesh's noise."]}, "run_times": {"this_property": ["r²SCAN single point with electric field gradients, 2 runs (10 atoms): 12 s (1,350 k-points) and 19 s (2,700 k-points) on 16 vCPUs (AMD EPYC)."]}}